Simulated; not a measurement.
{"formula": "CrRh4Ir", "space_group": "Cmmm", "property": "Bader charges", "method": {"name": "r²SCAN, with Bader's analysis of the density", "program": "our DFT code", "known_error": "In our tests on over 100 crystals, our DFT code's and VASP's mean charges of an element differed by 0.01 e in the median, and by about 0.3 e at most, in perchlorates, where our DFT code's match a calculation with all the electrons."}, "notes": ["A Bader charge is not an oxidation state: in a salt it's usually smaller, and in an alloy it also counts how the atoms share the space.", "Our own script averages the atoms' charges, and gives any maximum of the density on a bond between two like atoms of a non-metal or metalloid to those atoms.", "Electrons between the atoms, as in an electride, count as an atom's unless the density has a maximum there.", "The values leave out spin–orbit coupling.", "The remaining notes are on the crystal's structure and ground state.", "r²SCAN can give a metal moments that are too large, or that the real one lacks, and can choose the wrong order."], "structure": {"cell": {"a": 3.79, "b": 11.401, "c": 3.789}, "sites": [["Cr", "2a", 0, 0, 0], ["Rh", "4i", 0, 0.3365, 0], ["Rh", "4j", 0, 0.1641, 0.5], ["Ir", "2c", 0.5, 0, 0.5]], "relaxed_in": "r²SCAN", "starting_structure": "a calculated one from the Alexandria database"}, "values": {"mean_charges_e": {"Cr": 1.07, "Rh": -0.15, "Ir": -0.47}, "mean_basin_volumes_Å3": {"Cr": 9.1, "Rh": 14.2, "Ir": 16.1}}, "ground_state": {"method": "r²SCAN", "program": "our DFT code", "energy_above_hull_meV_per_atom": 0, "magnetic_order": "ferromagnetic"}, "run_times": {"this_property": ["Our DFT code, r²SCAN single point with Bader charges (6 atoms, 1,280 k-points, spin-polarised): 36 s on 16 vCPUs (AMD EPYC)."]}}